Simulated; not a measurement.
{"formula": "TiNb(PO4)3", "space_group": "R3c", "property": "phonon spectrum", "method": {"name": "harmonic phonons by finite displacements in r²SCAN", "program": "The DFT code for the forces and phonopy 4.13 for the interpolation, with our own scripts for the force constants and sums", "known_error": "In our tests of r²SCAN on insulators without moments, the highest optical frequency at Γ, without any longitudinal shift, was typically 1.3% from the measured one (91 crystals) and the entropy at 298 K 1.2% (62), with nine in ten within about 6 and 4%, but one soft polar mode was 30% too low."}, "notes": ["The force constants are from frozen waves at 4 distinct wavevectors, on a superlattice that is at least 17 Å across.", "The LO–TO splitting is from Born charges and ε∞ found by perturbation theory with r²SCAN.", "The sums over the modes are given whether or not the crystal survives to each temperature, and leave out anharmonicity and thermal expansion.", "An instability between the calculated wavevectors could be missed, as could a weak one to a uniform strain.", "The Debye temperature is that of a Debye spectrum with the same mean frequency, and can lie far from the usual one, which rests on the sound waves.", "The dispersion's lines are in the reciprocal axes of the conventional cell, and run from Γ up to the wave that doubles the primitive cell. A point with * is interpolated, which is least sure for the lowest branches, and can make a real mode imaginary. At ζ = 0 the longitudinal modes have their shift for that direction. Only the lowest and the highest modes are listed, and … stands for the rest.", "Wavevectors q are in the reciprocal axes of the conventional cell.", "The remaining notes are on the crystal's structure and ground state.", "In a wide-gap oxide of Ti, V, Nb, Ta, Mo or W, the gap in r²SCAN is typically 0 to 15% below the measured edge of absorption, by our tests."], "structure": {"cell": {"a": 8.625, "c": 22.028}, "sites": [["Ti", "6a", 0, 0, 0.0001], ["Nb", "6a", 0, 0, 0.2186], ["P", "18b", 0.0078, 0.2852, 0.1079], ["O", "18b", 0.0283, 0.2015, 0.7666], ["O", "18b", 0.0336, 0.1981, 0.0522], ["O", "18b", 0.1647, 0.4705, 0.8313], ["O", "18b", 0.1697, 0.4694, 0.1175]], "relaxed_in": "r²SCAN", "starting_structure": "a calculated one from the Materials Project"}, "values": {"has_imaginary_modes": false, "highest_frequency_cm-1": 1277, "optical_frequencies_at_gamma_cm-1": [40, 40, 43, 114, 114, 129, 135, 135, 153, 153, 154, 158, 168, 168, 168, 180, 183, 190, 190, 210, 212, 212, 232, 232, 267, 267, 270, 270, 272, 280, 285, 285, 288, 308, 308, 308, 316, 316, 321, 325, 329, 329, 357, 357, 372, 372, 378, 411, 411, 414, 420, 420, 436, 443, 443, 443, 466, 542, 542, 561, 561, 561, 565, 583, 583, 585, 601, 601, 606, 624, 630, 630, 657, 657, 664, 921, 921, 933, 933, 934, 991, 991, 998, 1006, 1006, 1052, 1052, 1055, 1055, 1059, 1087, 1087, 1094, 1095, 1095, 1117, 1209, 1231, 1277], "frequencies_at_zone_boundary_cm-1": {"q = (1/2, 0, 1/2)": [28, 28, 64, 64, 84, 84, 106, 106, 119, 119, 122, 122, 148, 148, 169, 169, 175, 175, 199, 199, 212, 212, 216, 216, 230, 230, 240, 240, 251, 251, 264, 264, 270, 270, 288, 288, 297, 297, 310, 310, 329, 329, 335, 335, 357, 357, 369, 369, 398, 398, 410, 410, 423, 423, 434, 434, 440, 440, 451, 451, 553, 553, 565, 565, 574, 574, 580, 580, 594, 594, 599, 599, 638, 638, 640, 640, 656, 656, 927, 927, 932, 932, 970, 970, 1000, 1000, 1019, 1019, 1051, 1051, 1055, 1055, 1090, 1090, 1093, 1093, 1104, 1104, 1209, 1209, 1261, 1261], "q = (0, 0, 3/2)": [57, 57, 81, 81, 81, 81, 108, 108, 108, 108, 128, 128, 154, 154, 154, 154, 170, 170, 204, 204, 216, 216, 216, 216, 217, 217, 245, 245, 245, 245, 270, 270, 270, 270, 294, 294, 310, 310, 311, 311, 311, 311, 337, 337, 337, 337, 394, 394, 394, 394, 406, 406, 428, 428, 428, 428, 438, 438, 462, 462, 562, 562, 562, 562, 566, 566, 588, 588, 588, 588, 594, 594, 645, 645, 645, 645, 651, 651, 926, 926, 926, 926, 991, 991, 1000, 1000, 1000, 1000, 1052, 1052, 1052, 1052, 1092, 1092, 1092, 1092, 1104, 1104, 1203, 1203, 1268, 1268], "q = (0, 1/2, 1)": [64, 69, 70, 75, 84, 88, 88, 105, 107, 116, 116, 122, 125, 132, 135, 150, 161, 165, 174, 183, 196, 212, 222, 230, 234, 242, 246, 261, 264, 265, 275, 278, 282, 282, 294, 298, 299, 302, 308, 316, 320, 326, 327, 330, 342, 358, 366, 374, 392, 394, 395, 405, 418, 424, 431, 437, 439, 442, 443, 456, 544, 556, 557, 565, 575, 576, 580, 581, 584, 596, 598, 604, 629, 633, 645, 653, 655, 657, 921, 923, 926, 937, 972, 980, 997, 999, 1014, 1014, 1051, 1054, 1057, 1058, 1088, 1091, 1097, 1097, 1099, 1103, 1199, 1210, 1258, 1266]}, "dispersion_cm-1": {"(ζ, 0, 0)": {"ζ = 0": [0, 0, 0, 40, 40, 43, 114, 114, 129, 135, 135, 153, 153, 155, 158, 168, 168, 169, 180, "…", 1117, 1209, 1221, 1231, 1277], "ζ = 3/4*": [45, 48, 65, 70, 81, 83, 98, 100, 121, 122, 129, 134, 137, 151, 152, "…", 1109, 1198, 1209, 1262, 1267], "ζ = 3/2": [64, 69, 70, 75, 84, 88, 88, 105, 107, 115, 116, 122, 125, 132, 135, "…", 1103, 1199, 1210, 1258, 1266]}, "(ζ, ζ, 0)": {"ζ = 0": [0, 0, 0, 40, 40, 43, 114, 114, 129, 135, 135, 153, 153, 155, 158, 168, 168, 169, 180, "…", 1117, 1209, 1221, 1231, 1277], "ζ = 1/3*": [34, 44, 68, 73, 75, 81, 90, 98, 109, 120, 124, 132, 138, 147, 153, "…", 1103, 1204, 1210, 1259, 1262], "ζ = 1/2": [64, 69, 70, 75, 84, 88, 88, 105, 107, 115, 116, 122, 125, 133, 135, "…", 1103, 1199, 1210, 1258, 1266]}, "(0, 0, ζ)": {"ζ = 0": [0, 0, 0, 40, 40, 43, 114, 114, 129, 135, 135, 153, 153, 155, 159, 168, 168, 168, 180, 184, 190, 190, 210, "…", 1116, 1179, 1209, 1266, 1277], "ζ = 3/4*": [39, 44, 44, 52, 69, 69, 103, 103, 127, 137, 137, 142, 142, 143, 156, 170, 170, 181, 182, 195, 201, 201, "…", 1113, 1187, 1210, 1266, 1274], "ζ = 3/2": [57, 57, 81, 81, 81, 81, 108, 108, 108, 108, 128, 128, 154, 154, 154, 154, 170, 170, 204, 204, 216, 216, 216, 216, 217, 217, 245, 245, 245, 245, 270, 270, 270, 270, 294, 294, 310, 310, 311, 311, 311, 311, 337, 337, 337, 337, "…", 1052, 1052, 1052, 1052, 1092, 1092, 1092, 1092, 1104, 1104, 1203, 1203, 1268, 1268]}}, "density_of_states": {"bin_width_cm-1": 100, "percent_of_modes": [7, 13, 16, 13, 10, 11, 7, 0, 0, 7, 11, 2, 4]}, "mean_frequency_cm-1": 507, "mean_frequency_by_element_cm-1": {"Ti": 328, "Nb": 271, "P": 647, "O": 506}, "debye_temperature_of_the_mean_frequency_K": 972, "widest_gap_cm-1": 256, "branch_groups": [{"branches": 60, "range_cm-1": [0, 478], "kinetic_energy_percent": {"O": 74}}, {"branches": 12, "range_cm-1": [541, 606], "kinetic_energy_percent": {"O": 52, "P": 40}}, {"branches": 6, "range_cm-1": [624, 664], "kinetic_energy_percent": {"O": 62, "P": 31}}, {"branches": 4, "range_cm-1": [920, 937], "kinetic_energy_percent": {"O": 67, "P": 33}}, {"branches": 6, "range_cm-1": [961, 1024], "kinetic_energy_percent": {"O": 65, "P": 34}}, {"branches": 4, "range_cm-1": [1050, 1059], "kinetic_energy_percent": {"O": 61, "P": 38}}, {"branches": 6, "range_cm-1": [1086, 1117], "kinetic_energy_percent": {"O": 95}}, {"branches": 2, "range_cm-1": [1179, 1221], "kinetic_energy_percent": {"O": 70, "P": 30}}, {"branches": 2, "range_cm-1": [1231, 1277], "kinetic_energy_percent": {"O": 66, "P": 33}}], "zero_point_energy_meV_per_atom": 94.2, "vibrational_free_energy_meV_per_atom": {"50 K": 94, "100 K": 93, "200 K": 85, "298 K": 72, "600 K": 0, "1000 K": -146}, "vibrational_entropy_J_per_K_mol_atoms": {"50 K": 1.2, "100 K": 4.0, "200 K": 10.3, "298 K": 15.9, "600 K": 29.1, "1000 K": 40.6}, "isochoric_heat_capacity_J_per_K_mol_atoms": {"50 K": 2.4, "100 K": 6.2, "200 K": 12.2, "298 K": 15.9, "600 K": 21.4, "1000 K": 23.5}, "isochoric_specific_heat_at_298_K_J_per_g_K": 0.636, "mean_on_site_force_constant_N_per_m": {"Ti": 390, "Nb": 569, "P": 983, "O": 358}, "rms_displacement_along_one_axis_at_298_K_Å": {"Ti": 0.07, "Nb": 0.065, "P": 0.074, "O": 0.121}, "rms_displacement_along_one_axis_at_0_K_Å": {"Ti": 0.039, "Nb": 0.032, "P": 0.04, "O": 0.063}, "rms_displacement_by_axis_at_298_K_Å": {"Ti": {"c": 0.073, "perpendicular to c": 0.069}, "Nb": {"c": 0.068, "perpendicular to c": 0.064}, "P": {"c": 0.08, "perpendicular to c": 0.071}, "O": {"c": 0.123, "perpendicular to c": 0.121}}}, "ground_state": {"method": "r²SCAN", "program": "dft", "energy_above_hull_meV_per_atom": 0, "magnetic_order": "none"}, "notes_on_the_results": {"notes": ["The optical frequencies at Γ are without the shift of the longitudinal modes, which takes none above the highest.", "The zone's boundary is listed only where a wave doubles the cell. The softest mode there has 76% of its kinetic energy on O and 16% on P. O moves furthest."]}, "run_times": {"this_property": ["r²SCAN single point (34 atoms, 4×4×4 k-mesh): 52 s on 4 vCPUs (AMD EPYC).", "r²SCAN single point, 153 runs: from 19 s (34 atoms, 4×4×4 k-mesh) to 67 s (68 atoms, 32 k-points) on 16 vCPUs (AMD EPYC), summing to 1.8 h.", "r²SCAN DFPT permittivity and Born charges with their ground state (34 atoms, 25 k-points, further k-points of its own for the field's response): 22 s on 16 vCPUs (AMD EPYC).", "phonopy, phonon spectrum and thermal properties from given force constants (34 atoms): 10 s on 4 vCPUs (AMD EPYC).", "phonopy, phonon density of states from given force constants (34 atoms): 4 s on 4 vCPUs (AMD EPYC).", "phonopy, phonon dispersion from given force constants (34 atoms): 2 s on 4 vCPUs (AMD EPYC).", "Together these used 29 vCPU-hours."]}}